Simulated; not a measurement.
{"material": "amorphous SiO₂/largely crystalline HfO₂ with an oxide layer of 50% Hg and 50% Zr", "family": "dipole layers between amorphous silica and largely crystalline hafnia", "design": {"dopant": "Zr", "codopant": "Hg", "share": 50}, "added_cations_1e14_per_cm2": {"Hg": 3.63, "Zr": 3.63}, "method": "Learned potentials made this structure. NEP89 quenched the two films, and PET-MAD relaxed them, and then, with every mass set to 25 u, melted the middle of the stack at 5000 K, held it at 3200 K for 4.5 ps, cooled it to 1400 K in 9 ps and then to 100 K, and relaxed it. r²SCAN at 500 eV (PAW, Γ point, dipole correction) then relaxed it for up to 12 steps, towards 0.12 eV/Å. Atoms tagged 0 stayed where the potentials put them, and those tagged 2 moved as one body. The undoped stacks' and crystalline oxides' values were calculated beforehand in the DFT code, with the same PAW files. A threshold shift is the vacuum step of a blank, which is the same stack with a layer of HfO₂, less this stack's.", "check_against_measurements": "This method missed its check: for six elements, differences between mean shifts were 0.32 V off, where 0.25 was allowed and predicting no change gives 0.44. That supports a large change's direction, and not its size. The other quantities are unchecked. No measured shift was compared for Hg. No measured shift was compared for Zr.", "limits": "There is no silicon channel, gate metal or fixed charge, and the layer was put at the interface by hand. The potentials have no explicit long-range electrostatics. PET-MAD's energies favour large dipoles more than r²SCAN's do, so it probably exaggerates differences between layers. The slab's free faces can set its gap. The melt's height is fixed by an assumed volume for each oxide, which the added thickness mostly repeats.", "note": "This is one small glass. Its step scatters from glass to glass by 0.6 to 1.2 V, depending on the layer, so only the mean of many is a prediction. A state's shares are as the DFT code divides it among the atoms, and another division would give other shares.", "zero_of_the_shifts": "The blank only adds HfO₂ to HfO₂, which should shift nothing, yet its vacuum step lies 0.26 ± 0.05 V from that of the stack with no layer, for an unknown cause. So the zero of these shifts is unsure by about that much, and those from the blank were mostly more negative than the measured ones.", "r2SCAN": {"vacuum_step_hafnia_less_silica_eV": -1.637, "slab_gap_eV": 3.018, "highest_filled_state_shares": {"O": 0.95, "Si": 0.0, "Hf": 0.05, "Hg": 0.0, "Zr": 0.0}, "lowest_empty_state_shares": {"O": 0.49, "Si": 0.02, "Hf": 0.03, "Hg": 0.42, "Zr": 0.04}, "threshold_shift_V": 0.049, "largest_force_left_eV_per_angstrom": 0.341, "dopants": {"Hg": {"effective_coordination_number": 2.41, "oxygen_bond_angstrom": 2.051, "share_of_its_oxygens_on_Si": 0.56, "share_of_its_oxygens_on_Hf": 0.33}, "Zr": {"effective_coordination_number": 4.5, "oxygen_bond_angstrom": 2.035, "share_of_its_oxygens_on_Si": 0.29, "share_of_its_oxygens_on_Hf": 0.59}}, "Si_O_Si_bridges": 45, "oxygens_on_one_Si": 7, "O_O_bonds": 0}, "structure_from_the_learned_potentials": {"cell_angstrom": [10.5, 10.5, 29.0], "elements": "O Si O O Si O O O O O O O Si Si O O Si Si O O Si O O O O O O Si Si O Si Si O Si Si Si O Si O O O Si Si O O O O O Si Si O O Si Si O O O O O O Si O O O O Si O O O O Si O O O O Hf O O Hf O O O O O O O Hf O O O O O O Hf O O O O Hf O O O Hf Hf O O Hf Hf O O O O O O O O Hf O Hf O Hf Hf O Hf O Hf O Hf O Hf Hf O Hf O O Hf O Hf Hf O O Hf O Hf O Hg O O Hg Zr O O Hg Zr O O Zr O O O Hg Zr O O", "tags": "11101010001001110000010010011111101100010101111100010010000101001011001012222211221111222121212211221211112221111112122212222121211121212221121111111111111111111111", "positions_angstrom": [[2.43, 5.409, 10.335], [10.08, 7.262, 15.002], [9.663, 2.034, 11.222], [10.174, 3.996, 5.192], [5.988, 1.596, 11.881], [6.128, 1.006, 5.67], [5.683, 1.481, 10.254], [4.032, 7.667, 8.294], [0.287, 7.834, 7.508], [8.171, 8.088, 7.858], [5.101, 1.12, 13.182], [9.475, 1.37, 5.584], [5.433, 10.312, 6.565], [3.478, 4.32, 9.609], [0.545, 7.307, 11.789], [9.769, 8.282, 9.78], [9.619, 8.668, 8.258], [2.504, 10.096, 6.826], [2.319, 4.42, 5.571], [2.261, 8.677, 6.024], [0.765, 8.012, 5.964], [6.883, 7.047, 9.902], [1.303, 0.606, 6.453], [10.314, 9.224, 5.353], [8.427, 7.603, 11.961], [5.412, 8.695, 6.247], [7.575, 3.194, 5.494], [1.967, 6.829, 11.04], [4.221, 8.437, 12.082], [7.743, 3.844, 10.557], [6.958, 7.14, 11.512], [8.705, 0.74, 11.06], [10.217, 4.148, 9.782], [4.936, 7.294, 6.99], [6.289, 4.372, 11.112], [9.325, 3.616, 11.028], [6.409, 2.52, 7.797], [6.594, 1.3, 8.858], [6.242, 6.45, 7.437], [3.043, 2.907, 10.294], [8.523, 5.543, 8.416], [9.767, 8.304, 11.382], [10.264, 0.127, 6.237], [8.041, 0.863, 9.548], [9.744, 4.414, 12.344], [3.964, 9.186, 13.478], [6.582, 5.659, 12.052], [5.818, 8.106, 12.104], [9.132, 2.937, 5.901], [0.816, 5.0, 5.825], [6.099, 10.469, 8.047], [1.947, 7.848, 9.809], [6.217, 2.586, 6.171], [9.75, 4.507, 8.29], [3.209, 7.147, 12.058], [9.269, 3.171, 7.505], [0.504, 5.069, 7.423], [4.152, 6.164, 6.113], [0.719, 6.55, 5.26], [3.998, 9.189, 10.624], [3.755, 4.588, 6.344], [5.07, 4.638, 10.051], [2.544, 9.824, 8.418], [3.454, 4.271, 7.907], [9.021, 6.059, 14.67], [7.463, 6.754, 8.429], [5.858, 3.217, 12.168], [7.456, 0.932, 12.1], [3.888, 0.28, 6.424], [4.923, 3.544, 5.845], [3.212, 8.66, 9.286], [9.679, 10.195, 7.7], [1.297, 7.631, 19.982], [2.711, 2.425, 21.788], [10.486, 2.416, 21.982], [4.115, 7.666, 22.278], [2.744, 0.668, 23.739], [7.995, 0.668, 23.739], [10.224, 4.064, 18.325], [4.534, 0.58, 16.281], [10.479, 5.913, 21.987], [7.989, 4.167, 23.753], [9.08, 4.133, 20.139], [6.13, 2.352, 18.192], [3.852, 4.166, 20.06], [3.043, 4.637, 15.777], [9.362, 4.163, 22.278], [2.739, 4.165, 23.748], [0.305, 0.662, 23.797], [1.111, 2.275, 17.951], [2.703, 5.911, 21.79], [0.91, 9.402, 18.189], [7.953, 5.911, 21.792], [7.699, 5.9, 19.661], [7.962, 2.427, 21.792], [10.486, 9.411, 21.979], [6.516, 0.605, 19.9], [3.87, 7.551, 20.133], [1.453, 2.416, 23.37], [7.992, 7.664, 23.743], [1.298, 6.302, 17.831], [5.551, 7.671, 23.808], [5.062, 7.688, 18.44], [10.273, 0.661, 18.363], [1.29, 0.737, 19.892], [6.557, 4.182, 19.839], [4.115, 4.167, 22.277], [6.704, 2.419, 23.375], [5.232, 9.416, 21.986], [3.574, 2.741, 17.848], [9.062, 0.647, 20.098], [9.884, 0.609, 16.323], [9.066, 7.673, 20.105], [1.28, 4.232, 19.626], [5.817, 4.099, 16.098], [0.301, 7.664, 23.802], [5.184, 4.184, 18.306], [5.555, 0.667, 23.8], [9.367, 7.662, 22.275], [5.548, 4.167, 23.806], [7.606, 9.42, 19.687], [4.121, 0.669, 22.274], [2.74, 7.664, 23.745], [6.699, 5.916, 23.378], [5.236, 2.42, 21.985], [7.62, 2.378, 19.694], [5.229, 5.919, 21.991], [2.307, 9.451, 19.716], [2.71, 9.415, 21.789], [2.469, 5.954, 19.679], [10.31, 7.685, 18.482], [9.007, 2.454, 18.212], [1.452, 9.412, 23.37], [4.294, 7.798, 16.216], [7.962, 9.414, 21.79], [2.46, 2.45, 19.614], [0.298, 4.163, 23.804], [9.372, 0.664, 22.272], [6.702, 9.416, 23.372], [3.835, 0.854, 20.014], [8.866, 9.462, 18.106], [1.448, 5.911, 23.374], [6.547, 7.665, 19.894], [5.042, 0.585, 18.336], [0.356, 3.897, 16.213], [10.325, 4.038, 14.22], [9.679, 7.761, 16.519], [2.35, 2.34, 14.273], [2.704, 2.626, 12.272], [2.183, 2.911, 16.16], [1.139, 6.824, 14.999], [6.917, 9.6, 15.207], [7.395, 5.216, 15.502], [2.657, 6.46, 16.282], [3.717, 9.373, 18.351], [9.572, 9.946, 11.559], [4.969, 9.497, 15.194], [9.716, 8.662, 14.273], [3.788, 5.933, 18.095], [6.31, 5.966, 18.059], [5.378, 2.543, 14.758], [8.81, 9.58, 15.874], [9.168, 5.806, 18.227], [6.196, 9.396, 18.028]]}, "structure_after_r2SCAN": {"cell_angstrom": [10.5, 10.5, 29.0], "elements": "O Si O O Si O O O O O O O Si Si O O Si Si O O Si O O O O O O Si Si O Si Si O Si Si Si O Si O O O Si Si O O O O O Si Si O O Si Si O O O O O O Si O O O O Si O O O O Si O O O O Hf O O Hf O O O O O O O Hf O O O O O O Hf O O O O Hf O O O Hf Hf O O Hf Hf O O O O O O O O Hf O Hf O Hf Hf O Hf O Hf O Hf O Hf Hf O Hf O O Hf O Hf Hf O O Hf O Hf O Hg O O Hg Zr O O Hg Zr O O Zr O O O Hg Zr O O", "tags": "11101010001001110000010010011111101100010101111100010010000101001011001012222211221111222121212211221211112221111112122212222121211121212221121111111111111111111111", "positions_angstrom": [[2.343, 5.266, 10.288], [10.405, 7.322, 14.284], [9.705, 2.071, 11.09], [10.174, 3.996, 5.192], [6.028, 1.527, 11.806], [6.128, 1.006, 5.67], [5.663, 1.426, 10.218], [4.032, 7.667, 8.294], [0.287, 7.834, 7.508], [8.171, 8.088, 7.858], [5.195, 0.922, 13.049], [9.475, 1.37, 5.584], [5.433, 10.312, 6.565], [3.419, 4.244, 9.55], [0.469, 7.065, 11.643], [9.769, 8.303, 9.807], [9.619, 8.668, 8.258], [2.504, 10.096, 6.826], [2.319, 4.42, 5.571], [2.261, 8.677, 6.024], [0.765, 8.012, 5.964], [6.78, 7.03, 9.861], [1.303, 0.606, 6.453], [10.314, 9.224, 5.353], [8.327, 7.651, 11.87], [5.412, 8.695, 6.247], [7.575, 3.194, 5.494], [1.908, 6.704, 10.939], [4.134, 8.351, 11.973], [7.596, 3.74, 10.362], [6.896, 7.114, 11.46], [8.752, 0.774, 10.947], [10.167, 4.194, 9.8], [4.936, 7.294, 6.99], [6.221, 4.31, 11.06], [9.16, 3.585, 10.899], [6.409, 2.52, 7.797], [6.594, 1.3, 8.858], [6.242, 6.45, 7.437], [2.977, 2.762, 10.032], [8.523, 5.543, 8.416], [9.774, 8.334, 11.486], [10.264, 0.127, 6.237], [8.056, 0.904, 9.471], [9.199, 4.337, 12.287], [3.781, 9.195, 13.28], [6.569, 5.601, 11.979], [5.736, 8.026, 12.145], [9.132, 2.937, 5.901], [0.816, 5.0, 5.825], [6.099, 10.469, 8.047], [1.934, 7.766, 9.747], [6.217, 2.586, 6.171], [9.75, 4.507, 8.29], [3.186, 7.028, 11.93], [9.269, 3.171, 7.505], [0.504, 5.069, 7.423], [4.152, 6.164, 6.113], [0.719, 6.55, 5.26], [3.988, 9.137, 10.554], [3.755, 4.588, 6.344], [4.964, 4.577, 10.077], [2.544, 9.824, 8.418], [3.454, 4.271, 7.907], [9.239, 6.222, 14.207], [7.463, 6.754, 8.429], [5.836, 3.141, 12.134], [7.54, 1.004, 12.021], [3.888, 0.28, 6.424], [4.923, 3.544, 5.845], [3.172, 8.624, 9.247], [9.679, 10.195, 7.7], [1.419, 7.84, 19.286], [2.825, 2.638, 21.091], [10.6, 2.629, 21.286], [4.23, 7.879, 21.581], [2.858, 0.881, 23.042], [8.109, 0.881, 23.042], [10.362, 4.269, 17.683], [4.765, 0.758, 15.705], [10.593, 6.126, 21.29], [8.103, 4.38, 23.057], [9.215, 4.358, 19.447], [6.292, 2.552, 17.52], [3.987, 4.369, 19.397], [3.243, 4.717, 15.099], [9.476, 4.376, 21.582], [2.854, 4.378, 23.052], [0.419, 0.874, 23.101], [1.237, 2.452, 17.346], [2.817, 6.124, 21.094], [1.072, 9.646, 17.507], [8.067, 6.124, 21.096], [7.869, 6.142, 18.967], [8.076, 2.64, 21.096], [10.6, 9.624, 21.282], [6.668, 0.806, 19.246], [3.994, 7.763, 19.43], [1.567, 2.629, 22.674], [8.106, 7.877, 23.047], [1.552, 6.575, 17.116], [5.665, 7.884, 23.111], [5.227, 7.895, 17.758], [10.411, 0.857, 17.681], [1.408, 0.931, 19.247], [6.719, 4.402, 19.17], [4.23, 4.38, 21.581], [6.818, 2.632, 22.678], [5.346, 9.628, 21.289], [3.744, 2.863, 17.244], [9.193, 0.828, 19.378], [10.06, 0.859, 15.599], [9.218, 7.913, 19.378], [1.435, 4.455, 18.937], [5.952, 4.412, 15.548], [0.415, 7.877, 23.106], [5.347, 4.399, 17.684], [5.669, 0.88, 23.104], [9.481, 7.875, 21.578], [5.662, 4.38, 23.11], [7.773, 9.614, 18.962], [4.235, 0.882, 21.577], [2.854, 7.877, 23.049], [6.813, 6.129, 22.681], [5.351, 2.633, 21.288], [7.758, 2.585, 19.001], [5.343, 6.132, 21.295], [2.449, 9.661, 19.031], [2.824, 9.627, 21.093], [2.624, 6.171, 18.977], [10.512, 7.897, 17.75], [9.14, 2.668, 17.518], [1.566, 9.624, 22.674], [4.596, 7.924, 15.633], [8.076, 9.627, 21.094], [2.585, 2.642, 18.978], [0.412, 4.376, 23.108], [9.486, 0.876, 21.576], [6.816, 9.629, 22.676], [3.95, 1.033, 19.38], [9.022, 9.635, 17.316], [1.562, 6.124, 22.678], [6.7, 7.882, 19.234], [5.193, 0.785, 17.745], [0.568, 4.144, 15.689], [10.279, 4.031, 13.871], [10.154, 8.097, 15.708], [2.348, 2.146, 13.903], [2.65, 2.454, 11.962], [2.332, 3.046, 15.619], [1.422, 6.818, 14.291], [7.204, 9.736, 14.634], [7.532, 5.482, 14.931], [2.947, 6.58, 15.567], [3.865, 9.595, 17.67], [9.6, 10.021, 11.438], [5.21, 9.687, 14.589], [10.05, 8.624, 13.344], [3.977, 6.079, 17.422], [6.498, 6.192, 17.407], [5.494, 2.604, 14.586], [9.114, 9.78, 15.093], [9.363, 6.052, 17.516], [6.348, 9.602, 17.382]]}, "run_times": ["melt and quench of 2 cells with the learned potential PET-MAD, 64 runs (164 atoms): 2,432 to 6,068 s each on 4 vCPUs (AMD EPYC, Intel Xeon).", "r²SCAN relaxation, 117 runs (164 atoms): 139 to 2,108 s each on 16 vCPUs (AMD EPYC, Intel Xeon).", "HSE06 single point, 2 runs (164 atoms): 415 to 482 s each on 16 vCPUs (AMD EPYC)."]}